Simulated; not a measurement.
{"property": "core-level binding energies and their shifts (XPS)", "surface": "bare Mo(110)", "species": "AlHMe2 (hydridodimethylaluminium), adsorbed whole. Its Al is bonded to 3 Mo of the surface; 2 of its H are each bonded to 1 Mo of the surface; 1 of its C is bonded to 2 Mo of the surface.", "structure_from": "r²SCAN+rVV10 in our DFT code relaxed it, after a search with a learned potential. It's the lowest structure found in which the adsorbate stays whole, but the search also met a lower product of a reaction. In that functional it lies at -2.90 eV from the clean slab and the free adsorbate.", "series": ["Core levels after adsorption of compounds of Al on bare Mo(110), changing the ligands", "Core levels after adsorption of AlHMe2 on the close-packed faces of bare metals, changing the metal", "Core levels after adsorption of AlHMe2 on the metals, nitrides and oxides that meet in selective deposition, changing the surface"], "slab": "The slab was cut from the bulk crystal, with 4 atomic layers. The lowest 2 are held at the bulk's places. Here its cell has 64 Mo, Al, 7 H and 2 C in all, on 1.12 nm², which makes 0.89 of the added species per nm².", "definition": "A binding energy is the energy that takes one electron out of that atom's core shell, with the other electrons relaxed and the nuclei held, as in the main line of an X-ray photoelectron spectrum (XPS). It counts from the Fermi level. For a shift from a gas, the clean face's work function is added. A shift is this line less the other, so that a positive one is a higher binding energy. Its initial-state part is the change in the depth of the shell's Kohn–Sham level without a hole, and its final-state part is the rest, which is negative where the hole is better screened. Satellites, multiplets and vibrations are left out.", "method": "Plane-wave PAW DFT in VASP 6.6.1, in r²SCAN, RPBE and PBEsol, all on that one structure, with a cutoff of 450 eV, real-space projectors, Gaussian smearing of 0.15 eV, a Γ-centred 3×3 mesh, and the Coulomb kernel cut off across the vacuum. The PAW files are Mo_sv, Al_GW, H and C. Each energy is the difference of two self-consistent total energies, with and without the hole (ΔSCF). The hole is spherical and has no spin, and the rest of the core is frozen. The runs have no spin. The electron goes to the Fermi level. Our own classical correction, for a charge and its mirror image with the calculated dipole, takes out the repulsion of the hole's periodic images. Charges are Bader's, from critic2, and count the hole's own. They're only a rough guide to a shift, since a hole makes its atom's basin swell, and the border between two atoms of one element moves easily. So a species' gain of Bader electrons overstates what the hole draws from the slab, most of all where its atom is bonded to the surface. A bond here is a distance within about 0.4 Å of the sum of two covalent radii. For H that is 0.3 Å, but one of the species' that bridges to the surface stays bonded until it's about a fifth further off than in the free molecule.", "scale": "The calculation gives only differences, so each functional is made to match one measured line of each element, which no shift depends on: Al 2p3/2 at 72.7 eV from the Fermi level in aluminium (as given by Preobrajenski et al., 2021); C 1s at 290.84 eV in CH4 gas (as given by Wang and Chong, 2025); Mo 3d5/2 at 227.9 eV from the Fermi level in molybdenum (as given by the X-Ray Data Booklet).", "known_errors": "Our lab check was on faces of metals, clean and with atoms or small molecules. r²SCAN missed 19 measured shifts of the substrate's own top atoms by 0.07 eV on average, or 20% of their mean size (RPBE by 0.06 eV and PBEsol by 0.06 eV), and by 0.1 at most, and had the right sign in 15 of the 15 of 0.2 eV or more. It missed 34 binding energies by 0.20 eV on average, or 0.05% (RPBE by 0.26 eV and PBEsol by 0.27 eV), and by 0.7 at most. In a change of those from one species or surface to another it missed by 0.29 eV, or 23% of the changes' mean size. That met our own marks. It had no case like this one, with such a species on this sort of substrate, so these values' errors may be larger. The scale of Al is set in a metallic crystal, and carries over to other materials less well. On such scales r²SCAN's binding energies of gases were off from measurements by -0.1 to +0.1 eV for Sn, -1.2 to -0.3 eV for Ti, -1.1 to -0.3 eV for Cr, +0.3 to +0.4 eV for Fe and +0.2 to +0.9 eV for Co (at most 0.3%), and no other element was tested. A distance between such a line and another element's has that error too, and shifts between like compounds should be surer. On the molecules by which we chose the PAW files, r²SCAN's shifts differed on average from those of all-electron PySCF, whose whole core relaxes, by 0.15 eV for Al (6%; 6 molecules; 0.09 eV in the final-state part alone), 0.05 eV for C (1%; 10 molecules; 0.03 eV in the final-state part alone) and 0.17 eV for Mo (3%; 4 molecules; 0.04 eV in the final-state part alone). In tests on Al, Cu or Ru, a line moved by 0.02 eV on average and 0.07 at most with the holes twice as far apart, at the same coverage (6 holes, in PBEsol); by 0.01 eV on average and 0.02 at most with a finer k-mesh (6 holes, in PBEsol); by 0.04 eV on average and 0.14 at most with a cutoff of 600 eV and exact projectors (6 holes, in r²SCAN). At the top of a tall species the holes' distance moved one by 0.11 eV. No thicker slab of a metal was tested. No shift of a surface species from a free molecule was checked against measurements, and such a one also has the error of the face's vacuum level. The lines are for this coverage, and include the field of the species in the other cells. In three PBEsol tests outside metals, a quarter of the coverage moved a line by 0.14 to 0.37 eV, or 14 to 27% of the species' change to the vacuum level. A line also depends on its structure: bonds 0.02 Å shorter moved one molecule's Hf 4f by 0.22 eV.", "doubts_on_the_structure": ["It counts as whole, but has 1 Al–C bond stretched by over 18%, and so has gone part of the way to a reaction."], "substrate": {"about": "Its own lines are of a hole in a supercell of 64 atoms of the bulk crystal, at the slab's calculated lattice. The scales' crystals have lattices of their own, so even a pure metal's line can differ a little from the one that sets its scale.", "binding_energy_eV": {"Mo 3d5/2": {"r²SCAN": 227.9, "RPBE": 227.9, "PBEsol": 227.9}}, "clean_face's_work_function_eV": {"r²SCAN": 4.63, "RPBE": 4.45, "PBEsol": 4.74}, "work_function_with_the_species_in_r²SCAN_eV": 4.37}, "lines": [{"line": "Al 2p3/2", "atom": "Al1", "which_is": "Al in AlHMe2, bonded to H and C, and to 3 Mo of the surface", "atoms_like_it_with_itself": 1, "bond_lengths_ang": {"H": [1.82], "C": [1.95], "surface Mo": [2.66, 2.67, 2.77]}, "height_over_the_clean_face's_outermost_heavy_atom_ang": 2.1, "binding_energy_eV": {"r²SCAN": 72.58, "RPBE": 72.64, "PBEsol": 72.61}, "shifts": [{"from": "free AlHMe2's Al bonded to H and 2 C", "eV": {"r²SCAN": -2.59, "RPBE": -2.67, "PBEsol": -2.43}, "initial-state_part_in_r²SCAN_eV": 0.83, "final-state_part_in_r²SCAN_eV": -3.42}], "in_r²SCAN": {"bader_charge_without_and_with_the_hole_e": [1.69, 0.93], "species'_gain_of_bader_electrons_with_the_hole": 1.39, "correction_for_the_hole's_images_already_included_eV": -0.01}}, {"line": "C 1s", "atom": "C2", "which_is": "C in AlHMe2, bonded to 3 H, and to 2 Mo of the surface", "atoms_like_it_with_itself": 1, "bond_lengths_ang": {"H": [1.1, 1.11, 1.14], "surface Mo": [2.33, 2.54]}, "height_over_the_clean_face's_outermost_heavy_atom_ang": 2.1, "binding_energy_eV": {"r²SCAN": 284.06, "RPBE": 284.12, "PBEsol": 284.17}, "shifts": [{"from": "free AlHMe2's C bonded to 3 H and Al", "eV": {"r²SCAN": -0.96, "RPBE": -1.09, "PBEsol": -0.84}, "initial-state_part_in_r²SCAN_eV": 2.24, "final-state_part_in_r²SCAN_eV": -3.2}], "in_r²SCAN": {"bader_charge_without_and_with_the_hole_e": [-0.59, -1.26], "species'_gain_of_bader_electrons_with_the_hole": 0.62, "correction_for_the_hole's_images_already_included_eV": -0.01}}, {"line": "C 1s", "atom": "C3", "which_is": "C in AlHMe2, bonded to 3 H and Al", "atoms_like_it_with_itself": 1, "bond_lengths_ang": {"H": [1.09, 1.09, 1.09], "Al": [1.95]}, "height_over_the_clean_face's_outermost_heavy_atom_ang": 4.0, "binding_energy_eV": {"r²SCAN": 283.46, "RPBE": 283.56, "PBEsol": 283.57}, "shifts": [{"from": "free AlHMe2's C bonded to 3 H and Al", "eV": {"r²SCAN": -1.56, "RPBE": -1.64, "PBEsol": -1.44}, "initial-state_part_in_r²SCAN_eV": 0.47, "final-state_part_in_r²SCAN_eV": -2.03}], "in_r²SCAN": {"bader_charge_without_and_with_the_hole_e": [-0.74, -1.36], "species'_gain_of_bader_electrons_with_the_hole": 0.67, "correction_for_the_hole's_images_already_included_eV": -0.16}}, {"line": "Mo 3d5/2", "atom": "Mo4", "which_is": "surface Mo bonded to H and 10 Mo, and to Al of the species", "atoms_like_it_with_itself": 1, "bond_lengths_ang": {"H": [1.82], "Mo": "2.68 to 3.16", "species Al": [2.67]}, "height_over_the_clean_face's_outermost_heavy_atom_ang": 0.0, "binding_energy_eV": {"r²SCAN": 227.6, "RPBE": 227.6, "PBEsol": 227.59}, "shifts": [{"from": "the substrate's own line", "eV": {"r²SCAN": -0.3, "RPBE": -0.3, "PBEsol": -0.31}, "initial-state_part_in_r²SCAN_eV": -0.23, "final-state_part_in_r²SCAN_eV": -0.07}], "in_r²SCAN": {"bader_charge_without_and_with_the_hole_e": [0.09, -0.42], "correction_for_the_hole's_images_already_included_eV": 0.0}}, {"line": "Mo 3d5/2", "atom": "Mo5", "which_is": "surface Mo bonded to H and 10 Mo, and to C of the species", "atoms_like_it_with_itself": 1, "bond_lengths_ang": {"H": [2.05], "Mo": "2.67 to 3.17", "species C": [2.54]}, "height_over_the_clean_face's_outermost_heavy_atom_ang": 0.1, "binding_energy_eV": {"r²SCAN": 227.77, "RPBE": 227.76, "PBEsol": 227.76}, "shifts": [{"from": "the substrate's own line", "eV": {"r²SCAN": -0.13, "RPBE": -0.14, "PBEsol": -0.14}, "initial-state_part_in_r²SCAN_eV": -0.02, "final-state_part_in_r²SCAN_eV": -0.11}], "in_r²SCAN": {"bader_charge_without_and_with_the_hole_e": [0.12, -0.32], "correction_for_the_hole's_images_already_included_eV": 0.0}}, {"line": "Mo 3d5/2", "atom": "Mo6", "which_is": "surface Mo bonded to 10 Mo, and to C and Al of the species", "atoms_like_it_with_itself": 1, "bond_lengths_ang": {"Mo": "2.68 to 3.25", "species C": [2.33], "species Al": [2.66]}, "height_over_the_clean_face's_outermost_heavy_atom_ang": 0.1, "binding_energy_eV": {"r²SCAN": 227.65, "RPBE": 227.64, "PBEsol": 227.64}, "shifts": [{"from": "the substrate's own line", "eV": {"r²SCAN": -0.25, "RPBE": -0.25, "PBEsol": -0.25}, "initial-state_part_in_r²SCAN_eV": -0.18, "final-state_part_in_r²SCAN_eV": -0.07}], "in_r²SCAN": {"bader_charge_without_and_with_the_hole_e": [0.03, -0.45], "correction_for_the_hole's_images_already_included_eV": 0.0}}, {"line": "Mo 3d5/2", "atom": "Mo7", "which_is": "surface Mo bonded to 10 Mo, and to Al of the species", "atoms_like_it_with_itself": 1, "bond_lengths_ang": {"Mo": "2.63 to 3.25", "species Al": [2.77]}, "height_over_the_clean_face's_outermost_heavy_atom_ang": 0.0, "binding_energy_eV": {"r²SCAN": 227.6, "RPBE": 227.6, "PBEsol": 227.6}, "shifts": [{"from": "the substrate's own line", "eV": {"r²SCAN": -0.3, "RPBE": -0.3, "PBEsol": -0.3}, "initial-state_part_in_r²SCAN_eV": -0.21, "final-state_part_in_r²SCAN_eV": -0.09}], "in_r²SCAN": {"bader_charge_without_and_with_the_hole_e": [-0.17, -0.63], "correction_for_the_hole's_images_already_included_eV": 0.0}}], "agreement_of_the_functionals": {"shifts_whose_sign_they_agree_on": 7, "shifts_whose_sign_they_disagree_on": 0, "their_mean_span": "0.10 eV, or 12% of the shifts' mean size"}, "clean_face's_top_atoms'_binding_energies_in_r²SCAN_eV": ["Mo bonded to 10 Mo, 0.0 Å deep: 227.71", "Mo bonded to 14 Mo, 2.1 Å deep: 228.03"], "structure": {"about": "In Å, with z along the outward normal. The atoms with lines are numbered, and the rest of the species and the slab's nearest atoms follow.", "cell_ang": [[10.891, 0.0, 0.0], [-3.63, 10.268, 0.0], [0.0, 0.0, 22.0]], "atoms": ["Al1 0.00 0.00 0.00", "C2 -1.18 -2.11 -0.04", "C3 -0.13 0.54 1.87", "Mo4 1.43 -0.89 -2.07", "Mo5 -0.43 -3.45 -2.06", "Mo6 -1.42 -0.96 -2.04", "Mo7 0.44 1.71 -2.14", "H 1.47 -1.05 -0.25", "H 0.46 -0.10 2.53", "H -1.16 0.53 2.21", "H 0.24 1.57 1.99", "H -2.19 -2.14 0.38", "H -0.91 -3.22 -0.08", "H -0.52 -1.87 0.82", "Mo 1.36 2.97 -4.26", "Mo -0.45 0.39 -4.26", "Mo 0.43 -2.18 -4.25", "Mo -2.28 -2.19 -4.26", "Mo 4.10 -0.91 -2.11", "Mo -0.48 4.24 -2.10", "Mo 2.28 0.41 -4.27", "Mo -2.26 1.65 -2.07", "Mo -1.36 -4.76 -4.24", "Mo 2.28 -3.48 -2.10", "Mo -4.14 -0.89 -2.12", "Mo 3.17 1.68 -2.11", "Mo 0.44 -6.04 -2.11", "Mo -3.22 -3.48 -2.17", "Mo -1.38 2.96 -4.25", "Mo 3.16 -2.18 -4.25", "Mo 2.25 4.21 -2.12", "Mo 1.35 -4.74 -4.24", "Mo -3.17 0.39 -4.24", "Mo -2.27 -6.04 -2.11"]}, "run_times": ["the ground state of a slab in VASP, in PBEsol and then RPBE and then r²SCAN (74 atoms): 2,522 s on 16 vCPUs (AMD EPYC).", "a core hole of a slab in VASP, in PBEsol and then RPBE and then r²SCAN, 7 runs (74 atoms): 2,346 to 4,517 s each on 16 vCPUs (AMD EPYC)."]}